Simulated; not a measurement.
{"formula": "SrMg30ZnO32", "space_group": "P4/mmm", "property": "refractive index and optical absorption", "method": {"name": "r²SCAN by independent particles, moved to HSE06's gap, without excitons, local fields, phonons or spin–orbit coupling", "program": "dft", "known_error": "In our tests on 54 crystals with direct gaps over 1.2 eV, it missed the refractive index measured below the gap by 3% on average, while Abbe numbers were about a quarter too high, and absorption near the edge was often only half the measured."}, "notes": ["Coordinates of k are in the reciprocal axes of the conventional cell.", "The remaining notes are on the crystal's structure and ground state.", "The gap in r²SCAN is typically 20 to 30% too narrow, by our tests."], "structure": {"cell": {"a": 8.511, "c": 8.476}, "sites": [["Sr", "1a", 0, 0, 0], ["Mg", "1c", 0.5, 0.5, 0], ["Mg", "1d", 0.5, 0.5, 0.5], ["Mg", "2e", 0, 0.5, 0.5], ["Mg", "2f", 0, 0.5, 0], ["Mg", "4j", 0.2551, 0.2551, 0], ["Mg", "4k", 0.2504, 0.2504, 0.5], ["Mg", "8s", 0.2561, 0, 0.2554], ["Mg", "8t", 0.2506, 0.5, 0.2507], ["Zn", "1b", 0, 0, 0.5], ["O", "2g", 0, 0, 0.2707], ["O", "2h", 0.5, 0.5, 0.2508], ["O", "4i", 0, 0.5, 0.2529], ["O", "4l", 0.2702, 0, 0], ["O", "4m", 0.2589, 0, 0.5], ["O", "4n", 0.2538, 0.5, 0], ["O", "4o", 0.2516, 0.5, 0.5], ["O", "8r", 0.2496, 0.2496, 0.2499]], "relaxed_in": "r²SCAN", "starting_structure": "a calculated one from the Materials Project"}, "values": {"refractive_index_at_long_wavelengths": 1.7, "electronic_permittivity": 2.89, "refractive_index_at_589_nm": 1.72, "birefringence_at_long_wavelengths": 0.001, "birefringence_at_589_nm": 0.001, "abbe_number": 65, "onset_of_direct_absorption_at_1_per_μm_eV": 6.45, "onset_above_band_gap_eV": 0.78, "onset_of_direct_absorption_at_10_per_μm_eV": 6.94, "direct_absorption_at_589_nm_per_μm": 0, "efficiency_of_an_ideal_solar_cell_0.5_μm_thick_by_direct_absorption_percent": 0.0}, "ground_state": {"method": "r²SCAN", "program": "dft", "energy_above_hull_meV_per_atom": 46, "magnetic_order": "none"}, "notes_on_the_results": {"notes": ["Every transition is moved up by 1.10 eV, which makes the least direct gap 6.21 eV, as in HSE06. The band gap in HSE06 is 5.66 eV, and without phonons nothing is absorbed between the two. The calculated cell is nearly 32 copies of a smaller one, whose bands it folds together, so the least direct gap here may be an indirect gap of that smaller cell.", "The transition across r²SCAN's least direct gap, at a point near k = (0, 0, 0.12) in this cell's folded zone, is weak: its Kane energy 2|p|²/m is 0.05 eV, as a mean over polarisations (0.00 across c and 0.15 along c). The first transition at that point whose mean Kane energy is 1 eV or more lies 0.32 eV higher.", "The polarisations' onsets lie close together: their spread, from where one reaches 1 per μm to where all do, is 0.02 eV.", "Up to 13 eV, the mean ε₂, smoothed by 0.1 eV, has a peak of 3.8 at 10.6 eV.", "The onsets share the error of HSE06's gap. In our tests on crystals other than halides to which it gave 4 to 6 eV, HSE06 missed 14 measured band gaps by 0.4 eV on average, nearly always too narrow, and 28 edges of absorption by as much, either way."]}, "run_times": {"this_property": ["HSE06 single point with band energies (64 atoms, 3×3×3 k-mesh, bands at 5 k-points): 75 s on 32 vCPUs (Intel Xeon).", "r²SCAN single point with independent-particle optics (64 atoms, 36 k-points, 413 bands, k·p interpolation between the k-points): 2.0 min on 16 vCPUs (Intel Xeon).", "r²SCAN single point with independent-particle optics (64 atoms, 36 k-points, 1 k-point for the optics, 108 empty bands): 44 s on 16 vCPUs (Intel Xeon).", "Together these used 84 vCPU-minutes."]}}